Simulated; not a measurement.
{"material": "amorphous Zn₅₀Si₃₀W₂₀ oxide", "nominal_atomic_percent": {"O": 62.96, "Si": 11.11, "W": 7.41, "Zn": 18.52}, "how_its_cells_were_made": "The learned potential PET-MAD-S 1.6 cooled 6 melts of about 99 atoms (starting temperature 3500 to 3900 K) at 76 to 85 K/ps, with its pressure corrected to DFT's, to 45% of their starting temperature, and then to 300 K in a few ps. VASP, in r²SCAN+rVV10 without spin, then relaxed each glass's atoms and volume at 0 K. Springs kept the hot anions from pairing. So fast a quench leaves more disorder than a real glass has, and the composition may really crystallise or unmix.", "cells": 6, "density": {"method": "The volume that VASP's r²SCAN+rVV10 gave after the learned potential's quench.", "known_error": "It was 4% from the measured density (root mean square) in 45 oxide glasses and dense films.", "g_per_cm3": 4.73}, "thermal_conductivity": {"method": "Calculated by the harmonic theory of Allen and Feldman, in r²SCAN+rVV10 without spin, by our plane-wave PAW DFT code. That relaxed each cell's atoms again at its volume, to 0.003 eV/Å, and found its force constants by perturbation theory, at 500 eV and Γ. They were interpolated to 4×4×4 wavevectors, with the long-ranged forces of the Born charges. A mode's diffusivity sums its couplings to the others by the heat flux, and we gave that sum's delta function a Gaussian's standard deviation of 1.1 to 1.2 meV, which is four spacings of the lower half of the modes. The modes have Bose–Einstein statistics, and the structure is frozen at every temperature. Anharmonicity, the long free paths of sound waves, any electrons' heat and a film's interfaces are left out.", "known_error": "It usually reads low, and it failed its check on films. For about 55 bulk oxide glasses at room temperature, it gave a median 0.8 of the measured value, and 0.65 to 1.1 for eight in ten. About a quarter of those were measured as diffusivities, which we multiplied by our own heat capacities. For 19 oxide and nitride films the median was 0.8 too, but that range was 0.5 to 1.6, and it predicted the changes between one laboratory's films no better than assuming none. In–Zn and In–Ga–Zn oxides read 0.45 to 0.75, and no oxide of Hf or Zr could be checked. Other temperatures are nearly unchecked, and the cold values can be much lower still, as Si₃N₄'s was at 100 K.", "numerical_tests": "In tests on three to fourteen oxide cells each, other k-points, a higher cutoff or HSE06 moved the value at 300 K by under 2%. Twice the atoms moved Al₂O₃'s by 2%, and SiO₂'s by −1 ± 8%. VASP's force constants, with our own sum, agreed within 3% in two cells.", "at_300_k_w_per_m_k": 0.538, "its_standard_error_over_the_cells": 0.02, "by_cell_at_300_k_w_per_m_k": {"1": 0.544, "2": 0.494, "3": 0.62, "4": 0.545, "5": 0.476, "6": 0.55}, "thermal_diffusivity_at_300_k_mm2_per_s": 0.251, "by_temperature_w_per_m_k": {"100 K": 0.329, "150 K": 0.416, "200 K": 0.471, "250 K": 0.509, "300 K": 0.538, "400 K": 0.577, "500 K": 0.601, "600 K": 0.617}}, "minimum_thermal_conductivity": {"method": "Cahill and Pohl's formula, for comparison, with the speeds of sound from Voigt's averages of VASP's r²SCAN+rVV10 elastic constants. For those a learned potential proposed how the ions follow a strain.", "known_error": "For about 75 oxides and nitrides, the value at 300 K was a median 1.0 times the measured one, and 0.7 to 1.6 for eight in ten. Such cells' Young's moduli average about a fifth under the measured ones, so the speeds are probably a tenth low.", "longitudinal_and_transverse_speeds_km_per_s": [3.99, 2.21], "at_300_k_w_per_m_k": 0.76, "at_high_temperature_w_per_m_k": 0.82}, "thermodynamics": {"method": "Our harmonic sums over the same r²SCAN+rVV10 modes of our DFT code, at constant volume.", "known_error": "They weren't checked against measurements. They leave out anharmonicity, expansion, the glass transition and the configurational entropy.", "heat_capacity_j_per_g_k": {"100 K": 0.208, "150 K": 0.294, "200 K": 0.361, "250 K": 0.412, "300 K": 0.453, "400 K": 0.511, "500 K": 0.547, "600 K": 0.571}, "vibrational_entropy_at_300_k_j_per_k_and_mole_of_atoms": 20.2, "zero_point_energy_mev_per_atom": 78.5}, "vibrations": {"method": "Our sums over the same harmonic r²SCAN+rVV10 modes and Allen–Feldman diffusivities of our DFT code, with the cells pooled. A participation ratio is 1 where all atoms share a mode's energy equally.", "known_error": "They weren't checked against measurements. In four cells of various glasses, VASP's wavenumbers agreed within about 5 cm⁻¹ (root mean square). So small a cell describes the lowest band poorly, and overstates a localised mode's participation ratio.", "columns": ["per cent of the modes", "their mean diffusivity in mm²/s", "per cent of the conductivity at 300 K", "their mean participation ratio at Γ", "per cent of the infrared intensity at Γ, by the Born charges of every cell"], "by_wavenumber_per_cm": {"0 to 100": [12.1, 0.437, 29.5, 0.25, 0.7], "100 to 200": [18.3, 0.325, 32.2, 0.35, 3.8], "200 to 300": [14.2, 0.235, 16.8, 0.37, 6.2], "300 to 400": [12.6, 0.165, 9.4, 0.31, 6.0], "400 to 500": [10.4, 0.123, 5.1, 0.22, 7.5], "500 to 600": [7.0, 0.112, 2.6, 0.17, 8.1], "600 to 700": [3.8, 0.06, 0.6, 0.09, 6.8], "700 to 800": [3.7, 0.081, 0.6, 0.09, 9.7], "800 to 900": [5.9, 0.143, 1.3, 0.13, 22.0], "900 to 1000": [6.6, 0.167, 1.4, 0.14, 16.0], "1000 to 1100": [4.1, 0.114, 0.4, 0.08, 9.3], "1100 to 1200": [1.4, 0.093, 0.1, 0.04, 4.2]}}, "dielectric_response": {"method": "Perturbation theory in r²SCAN+rVV10 by our DFT code, on a shifted 2×2×2 mesh, with the ions' part from the harmonic modes at Γ. One soft mode can dominate that part in a cell, so these are medians over every cell.", "known_error": "These weren't themselves checked against measurements. In 356 oxide cells both constants were a median 2% above those of a method in VASP, whose static constant erred by about 25% against measured oxides. That one was 1.6 to 1.8 times too high for five of nine films with much La or Zr, and only 0.4 to 0.6 of the four highest measured constants, those of Nb₂O₅, SrTa₂O₆, LaLuO₃ and a bismuth borate.", "electronic_dielectric_constant": 3.11, "static_dielectric_constant": 9.03, "mean_born_charges_e": {"O": -1.76, "Si": 3.29, "W": 4.56, "Zn": 2.2}}, "run_times": ["r²SCAN+rVV10 relaxation, perturbation theory with a field and Allen–Feldman sums in our DFT code, 6 runs (97 to 103 atoms): 459 to 709 s each on 16 vCPUs (AMD EPYC)."]}